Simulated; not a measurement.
{"formula": "YMnAl", "space_group": "Imma", "property": "magnetic ground state among collinear orders", "method": {"name": "r²SCAN", "program": "dft", "known_error": "On metals of V to Ni other than oxides and halides in our tests, it told rightly whether a magnet has a net moment or is an antiferromagnet in 82 of 96, made strong magnets' net moments 14% too large on average, and gave moments to 13 of 22 that have no magnetic order. Its competing phases and elements may have used any of our builds. Put on one zero, their energies agreed within 0.13 meV per atom in nine of ten, but about one magnetic run in fifty ended in another state."}, "notes": ["The moments are spins alone, and a site's is that within a sphere whose radius is about 0.4 of its atom's shortest bond.", "Plain r²SCAN's moments in the antiferromagnetic metals that we tested were about right where the measured ones are large, but 1 to 2 μB too high where those are about 2 μB or less. Plain r²SCAN also gives moments, small or large, to many metals that have no magnetic order.", "r²SCAN's large moments on Mn made several metals' volumes over 5% too large in our tests."], "caution": "Some of these results are doubtful; see the notes after them.", "structure": {"cell": {"a": 5.469, "b": 5.651, "c": 7.823}, "sites": [["Y", "4e", 0, 0.25, 0.6238], ["Mn", "4c", 0.25, 0.25, 0.25], ["Al", "4a", 0, 0, 0]], "relaxed_in": "r²SCAN", "starting_structure": "a calculated one from the Materials Project"}, "values": {"magnetic_order": "antiferromagnetic", "kind_of_order_is_decided_in_this_method": true, "net_moment_μB_per_formula_unit": 0.0, "site_moments_μB": {"Mn": [3.82, -3.82]}, "list_of_orders": [{"order": "the ground state's order (spins opposed in all of the Mn–Mn pairs at 2.82 Å, all at 4.78 Å and none at 5.59 Å)", "energy_meV_per_magnetic_atom": -37}, {"order": "spins opposed in all of the Mn–Mn pairs at 2.82 Å, half at 4.78 Å and all at 5.59 Å", "energy_meV_per_magnetic_atom": -2.8}, {"order": "parallel spins", "energy_meV_per_magnetic_atom": 0}, {"order": "spins opposed in half of the Mn–Mn pairs at 2.82 Å, half at 4.78 Å and none at 5.59 Å", "energy_meV_per_magnetic_atom": 4.7}]}, "ground_state": {"method": "r²SCAN", "program": "dft", "energy_above_hull_meV_per_atom": 0}, "notes_on_the_results": {"notes": ["By their coarse meshes of k-points, the list's energies can be several meV off.", "Spins are opposed in all of the Mn–Mn pairs at 2.73 Å. The spins form alternating (101) layers, 2.2 Å apart.", "This is the lowest state found from nine collinear starts. The list's distances and energies, per Mn, are from rougher runs with fewer k-points, on the structure relaxed from parallel spins. With the two compared states relaxed and with the full k-points, this state lies 59 meV per Mn below parallel spins. The list leaves out further states, from +24 up."]}}